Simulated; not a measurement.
{"formula": "PbNiF6", "space_group": "R-3", "property": "band gap and magnetic moments under pressure", "method": {"name": "r²SCAN+U (U = 2.4 eV on Ni), from cells of slightly less and more volume with the shape and atoms relaxed, at 0 K", "program": "dft", "known_error": "In our tests of r²SCAN on nine mostly stiff crystals without moments, the gap's dE/d ln V was on average 1.0 eV from the measured one and its dE/dP 7 meV per GPa, though a soft crystal's error per GPa can be many times that, and those tests say nothing of a magnet's slopes."}, "notes": ["The slopes leave out spin–orbit coupling, which can change them.", "The remaining notes are on the crystal's structure and ground state.", "In our tests on five chlorides and bromides, the gap in r²SCAN with a U was up to 1.5 eV too narrow. We have tested no fluoride, whose gap may be several eV too narrow.", "r²SCAN+U can choose the wrong magnetic order, or give one to a crystal that really has none."], "caution": "Some of these results are doubtful; see the notes after them.", "structure": {"cell": {"a": 5.115, "c": 14.218}, "sites": [["Pb", "3a", 0, 0, 0], ["Ni", "3b", 0, 0, 0.5], ["F", "18f", 0.0096, 0.3573, 0.2485]], "relaxed_in": "r²SCAN+U (U = 2.4 eV on Ni)", "starting_structure": "a measured one from the Crystallography Open Database"}, "values": {"gap_slope_with_pressure_meV_per_GPa": -12.7, "gap_slope_with_log_volume_eV": 0.37, "least_direct_gap_slope_with_log_volume_eV": 0.37, "log_moment_slope_with_log_volume": -0.06, "hydrostatic_bulk_modulus_GPa": 28.8}, "ground_state": {"method": "r²SCAN+U", "program": "dft", "energy_above_hull_meV_per_atom": 0, "band_gap_eV": 2.29, "band_gap_with_spin_orbit_eV": 2.29, "magnetic_order": "antiferromagnetic"}, "notes_on_the_results": {"notes": ["With 2% less and more volume (steps of 0.02 in ln V), and the shape and atoms relaxed, in the same magnetic order, the pressure changes by +0.62 and −0.53 GPa, which is a bulk modulus of 28.8 GPa. Each 1% of volume changes a by 0.52% and c by −0.03%.", "The r²SCAN+U gap changes by −9 meV when squeezed and by +6 meV when stretched, so dE/d ln V is 0.37 eV and dE/dP is −12.7 meV per GPa.", "The gap stays direct, so the least direct gap has nearly the same slope.", "The integral of the spin density's size, which is 0.25 μB per atom, changes by +0.12% when squeezed and by −0.12% when stretched, so d ln m/d ln V is −0.06.", "A slope of under 1 eV in the volume is within the method's error, so even its sign is unsure."]}, "run_times": {"this_property": ["r²SCAN+U relaxation in a fixed cell, 9 runs (16 atoms, 168 k-points, spin-polarised): from 30 s (1 step) to 2.5 min (3 steps) on 16 vCPUs, summing to 10 min.", "r²SCAN+U single point with band energies, 3 runs (16 atoms, 168 k-points, bands at 94 k-points, spin-polarised): 18 to 28 s each on 16 vCPUs (AMD EPYC), summing to 73 s.", "Together these used 3.0 vCPU-hours."]}}